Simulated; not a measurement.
{"molecule": "nOctSH", "what": "The cross section and rate for the ionisation of 1-octanethiol by electrons, with its polarisability, in the gas", "formula": "C8H18S", "smiles": "CCCCCCCCS", "about": "Each species is calculated as one molecule in vacuum, in its lowest form found. Molecules are chosen to fill series, and some have never been made.", "series": ["The ions of the thiols RSH, in the gas"], "method": {"structure": "The lowest form found of the neutral, a singlet, from starts that the learned potential OrbMol-v2 proposed. It was relaxed in ωB97X-D3(BJ), in PySCF.", "cross_section": "The binary-encounter-Bethe (BEB) model of Kim and Rudd (Phys. Rev. A 50, 3954), a formula with no fitted constant, on the binding and kinetic energies of Hartree–Fock orbitals from PySCF 2.15.1. Those are in def2-TZVP. The level with the largest share (96%) of the orbital that ωB97X-D3(BJ)'s ion lacks is moved to ωB97M-V's vertical ionisation energy, as is any that lies above that, and the others keep Hartree–Fock's energies, which are often too deep. The rates depend strongly on those levels, so they're rougher than the peak. It's the total over all the ions that a collision gives, but leaves out excitation followed by autoionisation. Orbitals of like energies are listed together. Atoms beyond Ne have that basis uncontracted, and SBKJC core potentials, after Huo and Kim (Chem. Phys. Lett. 319, 576). Ionisation from those cores is left out.", "on_G₀W₀'s_levels": "The same sum, on ωB97X-D3(BJ)'s orbitals in that basis, with their binding energies from PySCF's G₀W₀ (density-fitted, by analytic continuation), and with no level moved. Each estimates a band of the photoelectron spectrum, without spin–orbit coupling, though beyond about 20 eV a real band often breaks up into satellites. Levels that DFT puts deeper than 40 eV only keep DFT's energies, and are marked so. A level's make-up is Löwdin's, in the free atoms' orbitals.", "dipole_and_polarisability": "ωB97M-V without its VV10 term, in PySCF, with all electrons in x2c-TZVPPall and diffuse functions. The polarisability is the electronic part alone, from the dipole in small static fields."}, "checks_against_measurements": ["On 13 measured peak cross sections of main-group molecules (etchants, CO2 and halides of Si, Ga, Ge and Sn), BEB on Hartree–Fock's levels is off by a mean of 1.54 Å² (20.6%), and it misses the limits that were set beforehand (20% in values, 50% in their differences, and 85% of those with the right sign). Its mean signed error is -9.8%, and its largest is 3.71 Å². Its differences between related molecules are 38% off, and 10 of the 11 that are clearly not zero have the right sign. On those 13, BEB on G₀W₀'s levels is off by 22.7%, and misses the limits too. On 7 more (alcohols, oxides of nitrogen and C2H2), which are too few to judge, the two are off by 12.5% and 20.6%, or 16.1% and 19.5% with a rough value for SiMe4.", "The rates, and the cross sections away from the peak, aren't checked.", "On 240 measured photoelectron bands up to 20 eV, of 50 small closed-shell molecules with no metal (matched in order), G₀W₀ is off by a mean of 0.24 eV (1.6%) and at most 1.0 eV, which passes the limit of 3% that was set beforehand. On 58 measured first bands of closed shells, many with heavy atoms, G₀W₀ is off by a mean of 0.15 eV (1.3%) and at most 0.5 eV, which passes the limit of 3% that was set beforehand. Radicals' aren't checked.", "On 16 measured polarisabilities (of hydrides, halides, three metallocenes and OsO4), ωB97M-V is off by a mean of 0.31 Å³ (3.6%), which passes the limit of 6% that was set beforehand, as do its trends. It had no case like this one, so this counts as unchecked."], "vertical_ionisation_energy_eV": {"ωB97M-V": 9.08, "PBE0-D3(BJ)": 8.84, "r²SCAN-D4": 8.56, "B2GP-PLYP-D3(BJ)": 9.01, "CCSD(T)": 9.14}, "Hartree–Fock_orbitals_[binding_eV,kinetic_eV,electrons]": [[9.5, 21.2, 2, "moved to the ionisation energy"], [11.9, 31.0, 2], [11.9, 35.1, 2], [12.5, 28.0, 4], [12.5, 31.4, 2], [12.9, 30.5, 2], [13.2, 28.8, 2], [13.6, 28.7, 2], [13.8, 35.1, 2], [14.0, 28.5, 2], [14.6, 26.6, 2], [15.0, 28.5, 2], [15.7, 29.7, 2], [16.0, 26.4, 4], [17.0, 24.2, 4], [17.8, 22.0, 2], [21.3, 30.7, 4], [21.9, 34.5, 2], [23.4, 33.3, 2], [25.1, 31.1, 2], [26.6, 31.2, 2], [28.1, 32.1, 2], [29.2, 32.7, 2], [29.9, 32.8, 2], [305.4, 435.9, 16]], "BEB_cross_section_Å²": {"10 eV": 0.195, "12 eV": 0.637, "15 eV": 2.83, "20 eV": 8.28, "30 eV": 16.4, "50 eV": 23.3, "70 eV": 24.7, "100 eV": 23.9, "200 eV": 18.8, "500 eV": 10.9, "1000 eV": 6.58}, "its_peak": {"eV": 73, "Å²": 24.7}, "BEB_rate_coefficient_for_Maxwellian_electrons_m³_per_s": {"kT = 2 eV": {"value": 4.9e-16, "with_the_methods'_highest_and_lowest_ionisation_energies": [4.8e-16, 6e-16]}, "kT = 3 eV": {"value": 4.2e-15, "with_the_methods'_highest_and_lowest_ionisation_energies": [4.2e-15, 4.7e-15]}, "kT = 5 eV": {"value": 2.9e-14, "with_the_methods'_highest_and_lowest_ionisation_energies": [2.9e-14, 3.1e-14]}, "kT = 10 eV": {"value": 1.6e-13, "with_the_methods'_highest_and_lowest_ionisation_energies": [1.6e-13, 1.7e-13]}}, "on_G₀W₀'s_levels": {"G₀W₀_levels_[binding_eV,kinetic_eV,electrons,make-up]": [[9.2, 21.7, 2, "90% S 3p"], [11.0, 41.0, 2, "91% C 2p"], [11.4, 27.2, 2, "38% S 3p, 32% C 2p"], [11.8, 28.0, 2, "55% H 1s, 44% C 2p"], [11.9, 30.6, 4, "55% C 2p, 40% H 1s"], [12.2, 30.9, 2, "56% C 2p, 41% H 1s"], [12.4, 29.6, 2, "52% C 2p, 35% H 1s"], [12.9, 29.4, 2, "56% C 2p, 37% H 1s"], [12.9, 35.6, 2, "80% C 2p"], [13.2, 29.4, 2, "54% C 2p, 29% H 1s"], [13.9, 28.0, 4, "59% C 2p, 29% H 1s"], [14.6, 30.3, 2, "76% C 2p"], [14.9, 26.8, 4, "66% C 2p, 23% H 1s"], [15.8, 24.6, 4, "64% C 2p, 24% H 1s"], [16.5, 22.3, 2, "68% C 2p, 26% H 1s"], [19.2, 32.8, 2, "35% H 1s, 32% C 2p"], [19.3, 30.2, 2, "39% C 2p, 33% H 1s"], [19.6, 35.5, 2, "35% C 2s, 33% H 1s"], [20.8, 34.9, 2, "37% C 2s, 27% H 1s"], [22.0, 32.6, 2, "37% C 2s, 24% C 2p"], [23.2, 31.8, 2, "42% C 2s, 21% C 2p"], [24.4, 32.4, 2, "51% C 2s, 20% H 1s"], [25.5, 32.6, 4, "60% C 2s, 22% H 1s"], [279.5, 435.5, 16, "99% C 1s", "DFT's"]], "BEB_cross_section_Å²": {"10 eV": 0.158, "12 eV": 0.754, "15 eV": 3.76, "20 eV": 10.1, "30 eV": 19.3, "50 eV": 26.4, "70 eV": 27.6, "100 eV": 26.5, "200 eV": 20.6, "500 eV": 11.9, "1000 eV": 7.16}, "its_peak": {"eV": 70, "Å²": 27.6}, "BEB_rate_coefficient_for_Maxwellian_electrons_m³_per_s": {"kT = 2 eV": 6e-16, "kT = 3 eV": 5.2e-15, "kT = 5 eV": 3.6e-14, "kT = 10 eV": 1.9e-13}, "agreement": "Its first level, at 9.21 eV, is 1% above ωB97M-V's vertical ionisation energy. Its peak is 12% above that on Hartree–Fock's levels, and its rate at kT = 3 eV is 24% above theirs."}, "in_ωB97M-V": {"dipole_moment_D": 1.49, "mean_polarisability_Å³": 18.6}, "atoms_in_ωB97X-D3(BJ)_Å": "C 0.000 0.000 0.000; C 1.205 -0.937 -0.053; C 2.535 -0.223 0.193; C 3.746 -1.153 0.142; C 5.075 -0.438 0.389; C 6.285 -1.371 0.329; C 7.609 -0.654 0.585; C 8.838 -1.559 0.513; S 9.160 -2.283 -1.118; H -0.943 -0.540 -0.181; H 0.082 0.795 -0.760; H -0.078 0.491 0.984; H 1.083 -1.742 0.694; H 1.242 -1.440 -1.036; H 2.502 0.281 1.177; H 2.660 0.583 -0.554; H 3.781 -1.656 -0.841; H 3.621 -1.958 0.889; H 5.043 0.063 1.374; H 5.199 0.368 -0.357; H 6.161 -2.180 1.072; H 6.323 -1.864 -0.656; H 7.728 0.176 -0.135; H 7.585 -0.187 1.587; H 8.714 -2.428 1.180; H 9.740 -1.026 0.848; H 9.408 -1.131 -1.761", "run_times": ["ωB97X-D3(BJ) relaxations of a neutral species, with its vibrations, and its single points in four functionals and with spin–orbit coupling, and its ions at that structure, its Hartree–Fock orbitals and its dipole in small fields, in PySCF (27 atoms): 1,420 s on 8 vCPUs (AMD EPYC).", "ωB97X-D3(BJ) single points of a neutral and its cation, with the neutral's Hartree–Fock orbitals and G0W0 levels, in PySCF (27 atoms): 157 s on 8 vCPUs (AMD EPYC)."]}